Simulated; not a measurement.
{"step": "Mo((CH3)3CN)2Cl2* → Mo((CH3)3CN)Cl2* + (CH3)3CN*", "covered_by": "Zn*, 25 in the cell, or 14.3 a nm²", "face": "Mo(110)", "about": "Part of a network of reactions for the thermal atomic layer deposition of Mo on itself. The slab was cut from the crystal at rev-vdW-DF2's lattice (a = 3.149 Å), and is 6.7 Å thick, with its lowest 50% of atoms held. In rev-vdW-DF2's tests of this slab with Cl, CO and an adatom, a finer k-mesh than the energies' moved an energy of adsorption by up to 0.03 eV (1.5%), a wider cell (where the site was the same) by 0.02 eV (0.8%), and more held layers by 0.02 eV (0.9%), where the percentages are of those energies' mean size. ", "method": "Plane-wave PAW DFT in our DFT code. rev-vdW-DF2 made the structures and vibrations, from starts that learned potentials proposed, and r²SCAN+rVV10, optB88-vdW and RPBE are single points on those structures. optB88-vdW is close kin to rev-vdW-DF2, so their agreement shows little. RPBE has no dispersion, so it binds large fragments too weakly, to the slab and to each other. A star marks what is adsorbed. Energies are electronic, with no zero-point energy unless they say so. PET-MAD ran with D3 dispersion. The slab is Mo100, with its lowest 50 atoms held, in a cell of 1.75 nm² by 27.5 Å, with a dipole correction. Its k-mesh is 2×2 shifted for structures and 3×3 for energies, which are extrapolated from a Gaussian smearing of 0.2 eV. Each energy had a search for lower electronic states. rev-vdW-DF2's also tested for a magnet, and the other methods have spin only where it found one. In a bond or a structure the slab's atoms are marked (s) and the layer's (l), and z is from the slab's highest atom under the layer alone. Atoms count as bonded within 1.22 times the sum of their covalent radii plus 0.1 Å, and hollows of different stacking aren't told apart. Wavenumbers are with the slab held still, so by the reduced mass the stretch of a bond to one of its atoms is too low, by up to about half where that atom is much the lighter. The layer is held still too, so the stretch of a heavy atom's bond to one of its light atoms can be several times too low. The layer serves as the surface. Its atoms stay near their places in the lowest arrangement found in which all touch the slab, and none of the slab's moves by over about 1.8 Å. Each energy is taken against that layer alone. Whatever the equation names is added to the whole layer. Whether such a layer would form, or last at a process's temperature, isn't tested here. Each reactant and product is at its lowest found, in a cell of its own with the whole layer.", "the_layer_alone_in_rev-vdW-DF2": {"copies_by_their_bonds": {"Zn to 4 Mo": 25}, "contacts_of_bonding_length_between_copies": {"Zn–Zn": 50}}, "search": "The learned potential PET-MAD began 18 scans and 40 guesses with the bonds half made, and refined the lowest. DFT tried 3 of its lowest paths, and a lower one may exist. Moves between sites are taken to be faster than the step.", "known_errors": ["Against 15 barriers of small molecules on Ru, Rh, Ir and NiAl, derived from measurements (three are those of functionals that match molecular beams, one of them RPBE), the mean absolute error was 0.41 eV (46% of the mean size) in rev-vdW-DF2, 0.50 (55%) in r²SCAN+rVV10, 0.35 (39%) in optB88-vdW and 0.16 (18%) in RPBE. On average rev-vdW-DF2 put the 7 from the gas 0.56 eV (77%) too low, the 5 splittings on the surface 0.29 eV (31%) too low and the 3 recombinations 0.28 eV (22%) too high. In rev-vdW-DF2, 29 differences between them of over 0.2 eV (0.87 on average) were 58% off, and 86% had the right sign. So rev-vdW-DF2 missed our pass mark (0.2 eV and 25%, with differences under 50% off and 85% right in sign). RPBE met it. Trends between faces are barely tested. No measured case had a halogen, a precursor or a large ligand, or was on Mo or a silicide.", "In all 26 whole reactions that were checked against tabulated enthalpies (of metal halides, carbonyls and RuO₄), all four methods put the way from the gaseous precursor to the film too far uphill, by a mean 1.6 to 1.9 eV a molecule (47% to 57% of the mean size). Their spread doesn't show this error, and how it's shared among the steps is unknown.", "That check is of clean faces. Among spectators only two values were checked, water's binding among O on Ru and CO's barrier to burning among O on Rh (with 0.44 of a layer, against the measured 0.5), and the mean absolute error was 0.18 eV (20% of the mean size) in rev-vdW-DF2, 0.33 (37%) in r²SCAN+rVV10, 0.18 (21%) in optB88-vdW and 0.27 (30%) in RPBE. These are too few for a pass.", "A lower arrangement may exist. A fragment that is no step's reactant has seldom had such a start.", "Of 161 random states and tops on covered faces, a search twice as long from another seed found one lower by over 0.1 eV for 29 (18%), by 1.12 eV at most, and only a higher one for 25. It found one for 1 of the 2 that had none.", "In 14 random cases with no spin in the narrower cells, VASP's r²SCAN+rVV10 gave the saddles' heights over their two ends within 0.008 eV of this program's on average (1.0% of their mean size), and 0.04 eV at worst."], "outcome": "On the lowest proposed path DFT found no saddle, and its start relaxed straight to the products. The top is no stationary point: DFT relaxed it with its reacting coordinates held where PET-MAD's path was highest, and with springs on any other bond within the adsorbate that was about to part.", "top_above_the_reactants_eV": {"covered": {"rev-vdW-DF2": 1.16, "r²SCAN+rVV10": 1.06, "optB88-vdW": 1.11, "RPBE": 1.26, "range": "0.20 eV, 17% of their mean size (0.10 eV without RPBE)"}, "clean": {"rev-vdW-DF2": 0.43, "r²SCAN+rVV10": 0.47, "optB88-vdW": 0.45, "RPBE": 0.76}}, "top_above_the_free_molecule_eV": {"covered": {"rev-vdW-DF2": -0.23, "r²SCAN+rVV10": -0.92, "optB88-vdW": -0.49, "RPBE": 2.09, "range": "3.01 eV, 323% of their mean size (0.69 eV without RPBE)", "signs": "differ, but only by RPBE's"}, "clean": {"rev-vdW-DF2": -5.1, "r²SCAN+rVV10": -5.66, "optB88-vdW": -5.09, "RPBE": -1.57}}, "rates": {"about": "By transition-state theory, at kT/h over the highest in free energy of the top and the two sides, with no tunnelling, diffusion or count of equivalent paths. Where two fragments meet, a constant is per site, and is to be multiplied by both coverages. The adsorbate's atoms vibrate harmonically on a rigid slab, with imaginary modes and those under 50 cm⁻¹ raised to that, which understates the entropy of what is loosely bound. They leave out the layer's own vibrations and the entropy of its arrangements. The products apart have no energy here, so no rise to them is counted.", "°C": [200, 300, 400], "forward": {"rev-vdW-DF2_zero_point_change_to_the_top_eV": -0.03, "rev-vdW-DF2_prefactor_over_the_top_at_300_°C_per_s": "1.2e+12", "log10_rate_constant_per_s": {"rev-vdW-DF2": [0.1, 2.2, 3.7], "r²SCAN+rVV10": [1.1, 3.1, 4.4], "optB88-vdW": [0.6, 2.6, 4.0], "RPBE": [-1.0, 1.3, 2.9], "range": [2.1, 1.8, 1.5], "range_without_RPBE": [1.0, 0.9, 0.7]}}, "from_the_gas": {"about": "Of an ideal gas that is trapped at every collision, and then either leaves or takes this step, on 15 sites a nm².", "collisions_per_site_and_s_at_10_Pa": [4600.0, 4200.0, 3900.0], "log10_chance_per_collision": {"rev-vdW-DF2": [-4.7, -5.1, -5.3], "r²SCAN+rVV10": [0.0, 0.0, -0.3], "optB88-vdW": [-2.0, -2.8, -3.3], "RPBE": [-29.4, -25.5, -22.6], "range": [29.4, 25.5, 22.3], "range_without_RPBE": [4.7, 5.1, 5.0]}}}, "in_rev-vdW-DF2": {"apart": {"Mo((CH3)3CN)2Cl2*": "Mo to 3 Zn; N to 1 Zn; Cl to 1 Zn (×2)"}, "along_the_path": {"top": {"eV_against_the_top_on_the_structures_mesh": 0.0, "parting_Mo1–C16_Å": 3.24, "bonded": "Mo to 1 Zn; N to 3 Zn; Cl to 1 Zn (×2)"}, "after": {"eV_against_the_top_on_the_structures_mesh": -0.01, "parting_Mo1–C16_Å": 3.28, "bonded": "Mo to 1 Zn; N to 3 Zn; Cl to 1 Zn (×2)"}}, "at_the_top": {"bonds_to_the_slab_Å": {"Mo1–Zn(l)": [2.57], "N29–Zn(l)": [2.03, 2.04, 2.04], "Cl30–Zn(l)": [2.54], "Cl31–Zn(l)": [2.58]}, "own_bonds_Å": {"C2–C6": 1.54, "C6–C7": 1.53, "C6–C11": 1.53, "Mo1–N15": 1.71, "C6–N15": 1.45, "C16–C20": 1.53, "C20–C21": 1.54, "C20–C25": 1.54, "C20–N29": 1.49, "Mo1–Cl30": 2.41, "Mo1–Cl31": 2.41}, "bader_charge_e": -1.27, "bader_charges_e": {"Mo1": 1.32, "C2": 0.03, "C6": 0.37, "C7": 0.02, "C11": 0.02, "N15": -0.96, "C16": 0.02, "C20": 0.36, "C21": 0.01, "C25": 0.01, "N29": -1.16, "Cl30": -0.6, "Cl31": -0.6}, "work_function_eV": {"the_layer_alone": 4.58, "with_it": 3.92}, "moment_of_the_cell_μB": 0.74, "wavenumbers_cm-1": "27 33 43 54 65 69 78 88 100 105 118 129 149 175 184 193 199 210 224 253 256 260 266 293 296 297 346 350 354 376 383 472 493 510 521 532 565 758 790 875 894 899 904 905 924 935 989 1004 1006 1009 1138 1147 1185 1186 1196 1197 1205 1306 1332 1339 1340 1357 1372 1403 1413 1415 1418 1423 1428 1435 1436 1440 1441 1443 1459 2797 2894 2919 2931 2936 2951 2966 2969 2983 2997 2998 3004 3007 3019 3020 3026 3031 3047", "structure_Å": "Mo1 0.00 0.00 4.69; C2 -1.41 1.85 7.71; H3 -1.71 0.83 7.96; H4 -1.97 2.56 8.34; H5 -0.34 1.97 7.91; C6 -1.72 2.15 6.23; C7 -1.25 3.56 5.85; H8 -1.48 3.77 4.80; H9 -0.17 3.67 6.00; H10 -1.78 4.30 6.47; C11 -3.21 1.95 5.93; H12 -3.53 0.93 6.17; H13 -3.80 2.66 6.54; H14 -3.43 2.15 4.87; N15 -0.95 1.19 5.44; C16 2.22 -2.13 5.72; H17 2.35 -2.34 6.79; H18 2.92 -1.34 5.43; H19 1.18 -1.75 5.62; C20 2.41 -3.38 4.87; C21 3.80 -3.95 5.19; H22 4.58 -3.21 4.95; H23 3.99 -4.86 4.60; H24 3.89 -4.22 6.25; C25 1.35 -4.42 5.28; H26 1.53 -5.38 4.77; H27 1.38 -4.61 6.37; H28 0.34 -4.08 5.02; N29 2.30 -3.07 3.42; Cl30 -1.46 -1.91 4.74; Cl31 2.18 1.03 4.66; Zn(l) -0.07 0.62 2.19; Zn(l) 3.73 -2.15 2.30; Zn(l) 0.96 -2.03 2.29; Zn(l) 1.92 -4.64 2.20; Zn(l) -1.82 -2.13 2.24; Zn(l) 2.79 0.54 2.21"}}, "notes": ["In RPBE the reactant lies above the free molecule at this structure, so barriers and rates from that state mean little there."], "doubts": ["Some of these results are doubtful; see the notes after them."], "notes_on_the_results": {"doubts": ["In rev-vdW-DF2 1 of 5 starts of Mo((CH3)3CN)2Cl2* didn't stay as they were. The lowest of those became Mo((CH3)3CN)2Cl* + Cl*, 0.19 eV below the given state, which may be short-lived.", "In rev-vdW-DF2 1 of 5 starts of Mo((CH3)3CN)2Cl2* on the clean face didn't stay as they were. The lowest of those became Mo((CH3)3CN)2Cl* + Cl*, 0.01 eV below the given state, which may be short-lived.", "On PET-MAD 58 of 112 starts of Mo((CH3)3CN)2Cl2* on the clean face broke up, so it may split as it lands. Its state is only the lowest that stayed whole."]}, "run_times": ["a search for a fragment's layers with the learned potential PET-MAD (137 atoms): 2,254 s on 16 vCPUs (AMD EPYC).", "anneals by molecular dynamics, and relaxations with a learned potential, and not DFT (125 atoms): 164 s on one shared H100.", "relaxations with a learned potential, and not DFT (125 atoms): 1 s on one shared H100.", "rev-vdW-DF2 relaxation of a slab in our DFT code (125 atoms): 340 s on 16 vCPUs (Intel Xeon).", "rev-vdW-DF2 single point on a slab in our DFT code, with a search for lower electronic states, 2 runs (125 atoms): 100 to 815 s each on 16 vCPUs (AMD EPYC).", "a search for a fragment's poses with the learned potential PET-MAD (156 atoms): 2,491 s on 16 vCPUs (Intel Xeon).", "a search for a step's saddles with the learned potential PET-MAD (156 atoms): 3,948 s on 16 vCPUs (Intel Xeon).", "rev-vdW-DF2 search for a saddle and its ends in our DFT code, with the learned potential PET-MAD choosing the steps (156 atoms): 22,718 s on 16 vCPUs (Intel Xeon).", "a run of our DFT code that needed more memory (125 atoms): 454 s on 16 vCPUs (Intel Xeon).", "rev-vdW-DF2 single point on a slab in our DFT code, with a search for lower electronic states, 2 runs (125 to 156 atoms): 301 to 886 s each on 32 vCPUs (AMD EPYC, Intel Xeon).", "r²SCAN+rVV10 single point on a slab in our DFT code, with a search for lower electronic states (125 atoms): 377 s on 16 vCPUs (AMD EPYC).", "optB88-vdW single point on a slab in our DFT code, with a search for lower electronic states (125 atoms): 149 s on 16 vCPUs (AMD EPYC).", "RPBE single point on a slab in our DFT code, with a search for lower electronic states (125 atoms): 148 s on 16 vCPUs (AMD EPYC).", "r²SCAN+rVV10 single point on a slab in our DFT code, with a search for lower electronic states (156 atoms): 766 s on 32 vCPUs (AMD EPYC).", "optB88-vdW single point on a slab in our DFT code, with a search for lower electronic states (156 atoms): 634 s on 32 vCPUs (Intel Xeon).", "RPBE single point on a slab in our DFT code, with a search for lower electronic states (156 atoms): 806 s on 32 vCPUs (Intel Xeon).", "rev-vdW-DF2 force constants of an adsorbate by finite differences in our DFT code, 6 runs (156 atoms): 3,634 to 5,795 s each on 16 vCPUs (Intel Xeon)."]}